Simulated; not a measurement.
{"formula": "AsPSe3", "space_group": "Ima2", "property": "spin–orbit splittings at the band edges", "method": {"name": "r²SCAN with spin–orbit coupling", "program": "dft", "known_error": "In our tests on 11 semiconductors with no atom heavier than tellurium, r²SCAN's split-off energies were typically 5% under the measured ones (in Carrier and Wei, arXiv:cond-mat/0403409), while its gaps are usually too narrow, and its spin splittings have had only one test against measurement (Sakano et al., arXiv:1205.3005)."}, "notes": ["The bands, and so the gap, were made self-consistent with spin–orbit coupling, with no atom moved.", "Coordinates of k are in the reciprocal axes of the conventional cell.", "The remaining notes are on the crystal's structure and ground state.", "The gap in r²SCAN+rVV10 is typically 20 to 30% too narrow, by our tests."], "structure": {"cell": {"a": 14.064, "b": 8.856, "c": 6.199}, "sites": [["As", "4b", 0.25, 0.0866, 0], ["P", "4b", 0.25, 0.067, 0.484], ["Se", "4b", 0.25, 0.6306, 0.7531], ["Se", "8c", 0.1307, 0.0323, 0.7299]], "relaxed_in": "r²SCAN+rVV10", "starting_structure": "a calculated one from the Alexandria database"}, "values": {"r²SCAN_gap_without_the_coupling_eV": 1.39, "r²SCAN_gap_with_the_coupling_eV": 1.36, "valence_top_at": "near k = (0.39, 0.28, 0)", "conduction_bottom_at": "near k = (0.03, 0.06, 0.53)", "valence_spin_splitting_meV": 22, "conduction_spin_splitting_meV": 2}, "ground_state": {"method": "r²SCAN+rVV10", "program": "dft", "energy_above_hull_meV_per_atom": 177, "magnetic_order": "none"}, "notes_on_the_results": {"notes": ["Without the coupling, neither edge is a threefold level that lies clear of the other bands, so no split-off energy is given.", "Spins at the valence edge: the band's two branches lie 22 meV apart. The edge lies 0.165 Å⁻¹ from the zone-boundary point k = (0.5, 0.5, 0), where time reversal makes them meet, and 49 meV higher than the band there. That is more than the splitting, so the edge has been moved by something else, and no linear coefficient describes it. Close to that point the band's branches part by 2αk, with α of 0.12 eV Å roughly along [1 3 0] and next to nothing across it, which doesn't count as the edge's.", "Spins at the conduction edge: the band's two branches lie 2.1 meV apart. The edge is a valley away from the k-points at which time reversal makes them meet, so it has no linear coefficient. Of such points the band comes nearest to the edge at the zone-boundary point k = (0, 0.5, 0.5), 37 meV higher, near which its branches part by 2αk, with α of 0.07 eV Å roughly along [0 1 −2], under 0.05 along [1 0 0], and next to nothing at right angles to both."]}, "run_times": {"this_property": ["r²SCAN single point, 2 runs (10 atoms): 9 s (24 k-points) and 18 s (120 k-points) on 4 vCPUs (AMD EPYC).", "r²SCAN single point with band energies (10 atoms, 24 k-points, bands at 60 k-points): 14 s on 16 vCPUs (AMD EPYC).", "r²SCAN single point with band energies, 2 runs (10 atoms, 24 k-points): 19 s (bands at 21 k-points) and 27 s (bands at 43 k-points) on 4 vCPUs (AMD EPYC).", "r²SCAN+SOC single point with band energies (10 atoms, 24 k-points, with a search for the band edges over many further k-points): 77 s on 16 vCPUs (AMD EPYC).", "Together these used 29 vCPU-minutes."]}}